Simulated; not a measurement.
{"formula": "Li2AuGe", "space_group": "F-43m", "property": "surface energy and work function", "of": {"face": "(1 0 0)", "termination": "half a plane of LiAu, with LiGe at 1.54 Å beneath it as cut"}, "method": {"name": "r²SCAN on a slab", "program": "dft", "known_error": "In our r²SCAN tests, work functions were 0.2 eV too low on average and up to 0.7 (37 faces of 16 crystals), and five elements' mean surface energies within 21% of measurement; compounds' are untested."}, "notes": ["The surface stress is rough: in our test on one face of a metal, it went from 0.8 to 1.9 N/m with the mesh and the thickness.", "The cut leaves half of one plane on each side, and a face that ends in a whole plane can have very different values.", "The cut breaks 31.5 Li–Au (2.67 to 3.09 Å), 10.5 Au–Ge (2.67 Å), 10.5 Li–Ge (2.67 Å) and 10.5 Li–Li (2.67 Å) bonds per nm², besides 10.5 Li–Ge (3.09 Å) contacts, for the two new faces together.", "The slab is bare and stoichiometric. A learned potential (PET-OMat) chose its cut and starting positions, from which r²SCAN relaxed it. A reconstruction may have been missed, and no other thickness was tried.", "The values leave out spin–orbit coupling."], "values": {"surface_energy_J_per_m2": 0.98, "work_function_eV": 3.45, "tensile_surface_stress_averaged_over_directions_N_per_m": 0.8, "outer_atoms_move_out_from_slab_middle_A": {"Li": 0.04, "Au": -0.52}}, "structure": {"cell": {"a": 6.176}, "sites": [["Li", "4a", 0, 0, 0], ["Li", "4c", 0.25, 0.25, 0.25], ["Au", "4b", 0.5, 0.5, 0.5], ["Ge", "4d", 0.75, 0.75, 0.75]], "relaxed_in": "r²SCAN", "starting_structure": "a measured one from the Crystallography Open Database", "slab": {"atoms": 40, "thickness_A": 15.4, "surface_cell": {"a": 6.18, "b": 6.18, "gamma": 90.0}}}, "ground_state": {"method": "r²SCAN", "program": "dft", "energy_above_hull_meV_per_atom": 0, "magnetic_order": "none"}, "notes_on_the_results": {"notes": ["Another cut of this face gives 0.98 J/m², as the mean of its two sides."]}, "run_times": {"this_property": ["The learned potential PET-OMat, first guess at the structure, which DFT may not use (4 atoms): 9 s on 4 vCPUs (AMD EPYC).", "The learned potential PET-OMat, screening and relaxations of candidate slabs, 3 runs (at most 112 atoms): from 21 s (1 face) to 2.0 min (8 faces) on 16 vCPUs, summing to 3.3 min.", "r²SCAN relaxation in a fixed cell, 4 runs (cell with vacuum): from 14 s (16 atoms, 81 k-points, 5 steps) to 37 s (40 atoms, 36 k-points, 4 steps) on 16 vCPUs (AMD EPYC), summing to 1.8 min.", "r²SCAN single point, 5 runs: from 25 s (16 atoms, 169 k-points, cell with vacuum) to 66 s (4 atoms, 3,510 k-points) on 4 vCPUs (AMD EPYC), summing to 3.6 min.", "r²SCAN single point, 3 runs (cell with vacuum): from 25 s (20 atoms, 169 k-points) to 35 s (40 atoms, 81 k-points) on 16 vCPUs (AMD EPYC), summing to 90 s.", "Together these used 2.0 vCPU-hours.", "These runs were for 4 cuts of its faces together."]}}